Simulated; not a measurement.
{"material": "amorphous WO₃", "defect": "P in place of W", "method": "These results are calculated by density functional theory, in the hybrid HSE06 unless a key names another functional. The film is modelled by 6 periodic cells, with no surface, which were chosen from 7 for a low energy and a wide gap. First the learned potential PET-MAD-S 1.6 quenched them from the melt at about 70 K/ps, with springs to keep hot anions from pairing. r²SCAN then aged each by keeping whichever of over 100 local disturbances lowered it, and r²SCAN+rVV10 relaxed it to zero stress. Plain r²SCAN then relaxed its atoms once more. Each site is a random W atom of a cell. The film only relaxes about the defect, and isn't melted or annealed with it, so an impurity that was there during growth may be bonded otherwise. Our plane-wave PAW DFT code relaxed each charge at fixed volume and spin, first in r²SCAN (500 eV) from distorted starts and from the neighbouring charges' structures, and then in HSE06 (450 eV) from the best of those, at Γ. Spin–orbit coupling and zero-point motion are left out. Charged cells have Kumagai and Oba's correction, and vertical levels that of Gake et al., both in our own code, with the film's dielectric constants from perturbation theory in r²SCAN, at Γ in one to three of its cells.", "known_error": "In our tests, mostly on vacancies, H and main-group guests in oxides and nitrides, a site's thermodynamic level in HSE06 moved by 0.05 eV in VASP at the same structures (root mean square), by 0.2 in a cell four times as large, and by 0.2 with 60% more starts, which moved a mean of six sites by 0.1. Most hardly moved, and a few by 1 eV or more. Those starts moved HSE06's vertical levels by 0.4 eV, and formation energies in both HSE06 and r²SCAN by 0.2, apart from two sites in Si₃N₄. Where we compared them, HSE06's gaps of such cells lay from about 1.5 eV under measured ones (SiO₂ and AlN) to about 1 over (Nb₂O₅), so whether a level near an edge is in a real film's gap isn't settled.", "check_against_measurements": "In HSE06, eleven vertical levels in amorphous oxides were 0.9 eV from measured absorption, photoemission and detrapping energies (root mean square), which misses our bar of 0.6, though an absorption also has the attraction that these leave out. The error in a change was 1.2 eV, against 2.1 for predicting none. HSE06's thermodynamic levels in two silicate glasses failed against redox potentials in melts: under 80% of pairs were in order, and changes were worse than predicting none. A melt compensates each charge and these cells don't, and the errors follow the defect's charge, by about 1 eV for each unit.", "definitions": "A level is the Fermi level at which two relaxed charges are equal in energy, whatever barrier lies between them. A vertical level keeps the atoms of its first charge, and has no attraction between electron and hole. Each method's edges are its own highest filled and lowest empty levels of the same cell with nothing added. They can be tail states, and they and the film's own traps can lie on the miscoordinated atoms that a fast quench leaves. U is the level at which a charge gains an electron less that at which it loses one. It is given only at sites where every carrier is on or beside the defect, and the spin on the P changes in both steps with no bond between anions made or broken, so its mean needn't be the difference of the mean levels. A carrier counts as spread if under about half of it lies in a sphere of 15 atoms' volume. So small a cell can't hold a shallow, hydrogen-like state. A state with no unpaired electron is spin-restricted. Each method has its own state of each charge, which is the lowest that it found, except that one with a spread carrier has to be 0.7 eV lower to count, and one with a carrier trapped elsewhere 0.5 eV. Charges that weren't tried can be lower, as the film itself can trap further carriers. A bond is any contact within 0.45 Å of the covalent radii's sum that no third atom bridges at over 80°. Formation energies have the Fermi level at the method's own valence edge, and exchange atoms with black P and bcc W. They leave out what the glass itself gained, where undoing the defect shows a gain. If the P held all the change, its formal valence would be the charge plus 6. An atom's spin or share is that in its Voronoi cell.", "charges_tried": ["0", "−1", "−2", "−3"], "site": "6 of 6", "place_angstrom": [3.18, 10.04, 7.29], "bonds_of_the_W_that_was_there_in_r2scan": "O at 1.69, O at 1.79, O at 1.96, O at 1.97, O at 1.97, O at 2.54 Å", "the_host_cells_atoms_by_number_of_bonds_in_r2scan": {"O": {"1": 21, "2": 57, "3": 3}, "W": {"4": 4, "5": 10, "6": 13}}, "structure_before_relaxing_made_from_the_r2scan_host": {"lattice_angstrom": [[12.818, -0.626, 0.386], [-0.634, 13.418, -0.146], [0.397, -0.143, 13.068]], "positions_angstrom": {"O1": [1.51, 5.16, 4.54], "O2": [4.55, 10.48, 3.05], "O3": [9.74, 9.79, 2.03], "O4": [10.99, 12.22, 1.37], "O5": [0.11, 6.34, 6.6], "O6": [12.67, 10.28, 1.4], "O7": [3.08, 13.55, 7.87], "O8": [0.74, 8.16, 2.77], "O9": [7.07, 10.0, 2.17], "O10": [9.64, 12.09, 12.38], "O11": [1.46, 9.26, 10.87], "O12": [0.06, 8.62, 5.39], "O13": [5.07, 10.85, 0.42], "O14": [7.03, 4.53, 1.47], "O15": [9.37, 3.43, 2.21], "O16": [4.3, 1.3, 5.7], "O17": [1.73, 8.74, 7.62], "O18": [1.25, 0.39, 7.02], "O19": [3.68, 3.66, 4.48], "O20": [5.0, 13.12, 2.47], "O21": [11.99, 0.79, 12.95], "O22": [4.02, 8.7, 11.58], "O23": [7.78, 6.25, 3.57], "O24": [12.68, 12.21, 3.57], "O25": [4.4, 11.35, 11.08], "O26": [12.05, 1.22, 8.35], "O27": [1.98, 10.83, 3.9], "O28": [2.11, 11.34, 6.67], "O29": [3.83, 9.26, 5.94], "O30": [6.47, 2.17, 0.2], "O31": [-1.19, 9.17, 7.66], "O32": [0.16, 3.59, 6.24], "O33": [1.64, 0.34, 9.79], "O34": [12.13, 8.07, 13.01], "O35": [10.97, 7.43, 2.47], "O36": [5.68, 8.25, 3.86], "O37": [4.65, 11.35, 7.49], "O38": [1.65, 1.95, 4.9], "O39": [4.26, 2.11, 2.54], "O40": [10.07, 9.41, 12.48], "O41": [11.84, 9.55, 3.78], "O42": [2.25, 11.33, 9.26], "O43": [6.48, 0.33, 7.08], "O44": [8.61, 3.79, -0.59], "O45": [3.12, 0.14, 3.64], "O46": [8.27, 9.63, 4.52], "O47": [7.62, 7.46, 6.26], "O48": [11.5, 10.67, 6.2], "O49": [10.76, 1.0, 2.56], "O50": [3.85, 9.32, 8.99], "O51": [3.88, 8.53, 1.45], "O52": [2.83, 11.77, 1.5], "O53": [11.77, -0.79, 10.61], "O54": [11.85, 0.47, 5.69], "O55": [2.2, 6.17, 1.03], "O56": [5.01, 5.5, 3.34], "O57": [4.21, 12.28, 4.95], "O58": [10.28, 10.19, 9.89], "O59": [10.66, 4.45, 6.4], "O60": [8.38, 12.39, 1.83], "O61": [3.65, 6.07, 6.01], "O62": [10.01, 11.61, 3.8], "O63": [8.9, 14.14, 9.65], "O64": [2.97, 7.12, 3.47], "O65": [6.19, 7.43, 1.42], "O66": [2.41, 10.97, 12.31], "O67": [12.0, 5.85, 4.47], "O68": [-0.27, 11.7, 8.21], "O69": [11.75, 3.27, 4.19], "O70": [9.22, 2.01, 4.72], "O71": [12.84, 6.61, 9.52], "O72": [7.07, 1.95, 2.59], "O73": [10.3, 7.69, 5.16], "O74": [7.84, -1.38, 4.37], "O75": [8.83, 7.29, 0.8], "O76": [4.69, 13.44, 13.09], "O77": [9.98, 12.03, 7.99], "O78": [1.44, 8.76, 0.42], "O79": [9.42, 1.2, 13.67], "O80": [9.31, 9.51, 7.31], "O81": [12.42, 10.51, 11.88], "W82": [10.42, 0.08, 0.76], "W83": [8.84, 8.55, 5.81], "W84": [10.17, 8.3, 1.12], "W85": [11.03, 10.37, 7.79], "W86": [3.24, 5.53, 4.47], "W87": [8.04, 2.96, 0.77], "W88": [10.68, 10.76, 11.52], "W89": [5.53, 9.05, 2.37], "W90": [1.42, 12.69, 8.39], "W91": [2.29, 7.68, 1.8], "W92": [10.35, 13.43, 9.11], "W93": [3.25, 9.88, 10.64], "W94": [4.38, 12.97, 6.67], "W95": [8.23, 11.22, 3.16], "W96": [5.67, 1.24, 1.8], "W97": [0.79, 9.82, 12.6], "W98": [4.19, 11.71, 12.94], "W99": [12.21, 4.47, 5.7], "W100": [10.27, 2.46, 3.47], "W101": [3.35, 1.84, 4.35], "W102": [12.07, 7.75, 4.24], "W103": [3.25, 11.8, 3.35], "W104": [0.23, 1.73, 6.3], "W105": [11.56, 11.19, 2.84], "W106": [6.52, 5.95, 2.47], "W107": [0.15, 7.91, 7.59], "P108": [3.18, 10.04, 7.29]}}, "gap_in_hse06_ev": 3.77, "gap_in_r2scan_ev": 2.73, "levels": [{"charges": "0/−1", "above_valence_edge_in_hse06_ev": 1.2, "below_conduction_edge_in_hse06_ev": 2.57, "above_valence_edge_in_r2scan_ev": 0.58, "notes_on_hse06": ["Here the spin changes on the atoms beside the P, and hardly on the P itself."]}, {"charges": "−1/−2", "above_valence_edge_in_hse06_ev": 3.26, "below_conduction_edge_in_hse06_ev": 0.5, "above_valence_edge_in_r2scan_ev": 2.55, "notes_on_hse06": ["Here a carrier lies mainly on the film's atoms beyond the defect's first neighbours at charge −2, in a trap that the film has anyway or that the defect made."]}, {"charges": "−2/−3", "above_valence_edge_in_hse06_ev": 3.59, "below_conduction_edge_in_hse06_ev": 0.17, "above_valence_edge_in_r2scan_ev": 2.82, "notes_on_hse06": ["Here a carrier lies mainly on the film's atoms beyond the defect's first neighbours at charge −2 and −3, in a trap that the film has anyway or that the defect made."]}], "vertical_levels": [{"from_charge": "0", "to_charge": "−1", "above_valence_edge_in_hse06_ev": 3.15, "below_conduction_edge_in_hse06_ev": 0.62}], "states_in_hse06": [{"charge": "0", "unpaired_electrons": 1, "carriers": "on or beside the defect", "lowest_of_the_charges_tried_at_fermi_levels": "below 1.20 eV", "formation_energy_in_r2scan_ev": 2.26, "bonds_of_the_added_P": "O at 1.50, O at 1.51, O at 1.56, O at 1.57 Å", "atoms_with_most_spin": [{"atom": "O17", "spin": 0.87, "from_the_added_atom_angstrom": 3.2, "bonds": "W at 1.84 Å"}, {"atom": "O71", "spin": 0.2, "from_the_added_atom_angstrom": 4.8, "bonds": "W at 1.70 Å"}, {"atom": "W107", "spin": -0.12, "from_the_added_atom_angstrom": 3.3, "bonds": "O at 1.70, O at 1.84, O at 1.89, O at 1.97, O at 2.05, O at 2.19 Å"}], "other_minima": [{"uncorrected_energy_over_this_in_hse06_ev": -0.39, "unpaired_electrons": 1, "carriers": "some trapped elsewhere in the film"}, {"uncorrected_energy_over_this_in_hse06_ev": 0.08, "unpaired_electrons": 1}], "unpaired_electrons_tried_in_either_method": [1], "starts": {"HSE06": 4, "r²SCAN": 14}, "largest_force_ev_per_angstrom": 0.032, "relaxed_positions_of_atoms_that_moved_over_0.15_angstrom": {"O1": [1.75, 4.89, 4.35], "O2": [4.52, 10.59, 2.81], "O4": [10.99, 12.22, 1.55], "O5": [0.68, 6.34, 6.23], "O7": [3.15, 13.27, 7.87], "O8": [0.86, 8.28, 2.77], "O9": [7.05, 9.98, 2.38], "O10": [9.57, 11.96, 12.62], "O11": [1.28, 9.48, 10.9], "O12": [-0.13, 8.53, 5.38], "O13": [4.99, 11.36, 0.14], "O14": [7.19, 4.61, 1.32], "O16": [4.36, 1.17, 5.81], "O17": [1.58, 7.57, 8.62], "O18": [1.44, 0.51, 6.77], "O19": [4.07, 3.62, 4.73], "O20": [5.04, 13.31, 2.29], "O21": [11.92, 0.67, 13.02], "O22": [3.97, 9.17, 11.14], "O25": [4.05, 11.85, 10.96], "O26": [11.95, 0.97, 8.14], "O28": [1.62, 11.34, 7.15], "O29": [2.21, 8.96, 6.7], "O31": [-0.4, 9.64, 7.72], "O33": [1.64, 1.08, 9.4], "O36": [5.45, 8.39, 4.01], "O37": [4.0, 10.88, 6.71], "O38": [1.81, 2.14, 4.84], "O39": [4.19, 2.26, 2.59], "O42": [1.72, 11.96, 9.78], "O43": [6.46, -0.34, 7.18], "O44": [8.8, 3.65, -0.61], "O46": [8.36, 9.56, 4.69], "O47": [7.79, 7.36, 6.38], "O48": [11.65, 10.8, 6.23], "O50": [3.12, 9.98, 8.74], "O52": [2.73, 12.0, 1.44], "O53": [11.28, -0.83, 10.68], "O54": [12.03, 0.55, 5.43], "O55": [2.12, 6.27, 0.86], "O56": [5.12, 5.41, 3.22], "O57": [4.35, 12.35, 4.71], "O58": [10.47, 10.08, 9.91], "O59": [11.03, 4.72, 6.42], "O60": [8.39, 12.35, 2.06], "O62": [10.05, 11.53, 3.94], "O63": [8.74, 14.08, 9.18], "O64": [3.04, 6.93, 3.31], "O65": [6.23, 7.49, 1.58], "O66": [2.29, 11.12, 12.35], "O67": [12.26, 5.8, 4.26], "O68": [-0.55, 12.37, 8.28], "O71": [11.93, 6.55, 8.52], "O72": [6.97, 2.2, 2.57], "O73": [10.27, 7.45, 4.94], "O74": [7.9, -1.43, 4.59], "O76": [4.36, 13.85, 13.07], "O77": [9.76, 11.8, 7.96], "O79": [9.37, 1.12, 13.79], "O80": [9.77, 9.19, 7.3], "O81": [12.28, 10.64, 12.04], "W82": [10.38, -0.01, 0.88], "W83": [9.01, 8.38, 5.84], "W85": [11.26, 10.38, 7.8], "W86": [3.44, 5.4, 4.41], "W90": [1.27, 13.03, 8.45], "W92": [10.17, 13.23, 8.95], "W93": [2.92, 10.36, 10.56], "W94": [4.27, 12.81, 6.5], "W95": [8.25, 11.18, 3.36], "W96": [5.6, 1.47, 1.74], "W98": [4.01, 12.11, 12.83], "W99": [12.48, 4.5, 5.61], "W101": [3.48, 1.89, 4.44], "W102": [12.07, 7.67, 4.1], "W103": [3.24, 11.91, 3.23], "W107": [0.38, 7.89, 7.26], "P108": [2.68, 10.28, 7.27]}}, {"charge": "−1", "unpaired_electrons": 0, "lowest_of_the_charges_tried_at_fermi_levels": "above 1.20 eV and below 3.26 eV", "formation_energy_in_r2scan_ev": 2.84, "correction_included_in_hse06_ev": 0.16, "bonds_of_the_added_P": "O at 1.47, O at 1.56, O at 1.57, O at 1.58 Å", "unpaired_electrons_tried_in_either_method": [0], "starts": {"HSE06": 1, "r²SCAN": 13}, "largest_force_ev_per_angstrom": 0.042, "relaxed_positions_of_atoms_that_moved_over_0.15_angstrom": {"O1": [1.35, 5.31, 4.64], "O5": [-0.03, 6.47, 6.68], "O7": [3.05, 12.63, 7.62], "O8": [0.64, 7.96, 2.74], "O13": [5.07, 10.67, 0.32], "O14": [7.06, 4.52, 1.28], "O16": [4.67, 2.17, 4.92], "O17": [2.39, 7.97, 6.94], "O18": [1.35, 0.27, 6.94], "O19": [2.97, 3.76, 3.29], "O21": [12.13, 0.72, 13.04], "O22": [3.92, 8.6, 11.26], "O23": [7.6, 6.1, 3.54], "O25": [4.33, 11.24, 10.99], "O26": [12.24, 1.11, 8.34], "O27": [2.02, 11.03, 3.89], "O28": [1.37, 9.98, 7.44], "O29": [5.88, 11.44, 7.4], "O30": [6.67, 2.1, 0.0], "O33": [1.9, 0.6, 9.56], "O37": [3.71, 10.16, 6.38], "O38": [1.92, 2.05, 5.08], "O39": [4.33, 2.04, 2.08], "O42": [1.95, 11.46, 9.7], "O43": [5.94, 0.56, 6.98], "O44": [8.81, 3.77, -0.63], "O45": [3.17, 0.25, 3.49], "O50": [3.41, 9.39, 8.75], "O52": [2.92, 11.88, 1.4], "O54": [12.1, 0.47, 5.63], "O56": [4.9, 5.45, 3.03], "O57": [4.32, 12.29, 4.83], "O59": [10.64, 4.36, 6.63], "O61": [3.85, 5.35, 5.64], "O63": [9.06, 14.27, 9.56], "O66": [2.46, 10.83, 12.33], "O67": [11.8, 5.85, 4.61], "O68": [-0.36, 11.85, 8.28], "O69": [11.66, 3.33, 4.32], "O71": [13.4, 6.96, 9.36], "O72": [7.1, 1.97, 2.41], "O76": [4.92, 13.28, 12.89], "W86": [3.04, 5.43, 4.17], "W93": [3.08, 9.88, 10.56], "W94": [4.68, 12.41, 6.69], "W96": [5.79, 1.17, 1.56], "W99": [12.15, 4.46, 5.9], "W101": [3.34, 2.04, 3.92], "W104": [0.45, 1.69, 6.29], "W106": [6.46, 5.89, 2.31], "W107": [0.46, 8.12, 7.39], "P108": [2.82, 9.44, 7.29]}}, {"charge": "−2", "unpaired_electrons": 1, "carriers": "some trapped elsewhere in the film", "lowest_of_the_charges_tried_at_fermi_levels": "above 3.26 eV and below 3.59 eV", "formation_energy_in_r2scan_ev": 5.39, "correction_included_in_hse06_ev": 0.25, "bonds_of_the_added_P": "O at 1.47, O at 1.56, O at 1.57, O at 1.57 Å", "atoms_with_most_spin": [{"atom": "W97", "spin": 0.59, "from_the_added_atom_angstrom": 5.8, "bonds": "O at 1.80, O at 1.90, O at 1.92, O at 1.93, O at 2.06, O at 2.10 Å"}, {"atom": "W91", "spin": 0.1, "from_the_added_atom_angstrom": 5.9, "bonds": "O at 1.69, O at 1.83, O at 1.85, O at 1.92, O at 1.96 Å"}], "unpaired_electrons_tried_in_either_method": [1], "starts": {"HSE06": 2, "r²SCAN": 21}, "largest_force_ev_per_angstrom": 0.037, "relaxed_positions_of_atoms_that_moved_over_0.15_angstrom": {"O1": [1.33, 5.3, 4.62], "O5": [-0.02, 6.47, 6.67], "O7": [3.01, 12.65, 7.6], "O8": [0.62, 7.89, 2.71], "O13": [5.09, 10.68, 0.27], "O14": [7.08, 4.52, 1.26], "O16": [4.66, 2.2, 4.87], "O17": [2.39, 8.02, 6.9], "O18": [1.32, 0.27, 6.92], "O19": [2.93, 3.76, 3.24], "O20": [5.09, 13.15, 2.32], "O21": [12.15, 0.74, 13.05], "O22": [3.94, 8.6, 11.2], "O23": [7.6, 6.04, 3.57], "O24": [12.68, 12.12, 3.69], "O25": [4.36, 11.26, 10.95], "O26": [12.2, 1.11, 8.29], "O27": [2.05, 11.03, 3.85], "O28": [1.35, 10.02, 7.41], "O29": [5.85, 11.5, 7.39], "O30": [6.69, 2.11, -0.03], "O33": [1.85, 0.62, 9.54], "O35": [10.82, 7.38, 2.54], "O37": [3.69, 10.22, 6.35], "O38": [1.91, 2.04, 5.05], "O39": [4.32, 2.05, 2.04], "O42": [1.94, 11.5, 9.69], "O43": [5.88, 0.61, 6.97], "O44": [8.84, 3.77, -0.63], "O45": [3.17, 0.27, 3.45], "O50": [3.4, 9.45, 8.72], "O52": [2.95, 11.89, 1.38], "O54": [12.08, 0.49, 5.59], "O56": [4.91, 5.41, 3.02], "O57": [4.31, 12.34, 4.81], "O59": [10.66, 4.34, 6.66], "O61": [3.84, 5.39, 5.61], "O63": [8.98, 14.3, 9.46], "O66": [2.51, 10.85, 12.31], "O67": [11.78, 5.82, 4.61], "O68": [-0.39, 11.86, 8.28], "O69": [11.65, 3.32, 4.33], "O71": [13.42, 6.98, 9.32], "O72": [7.1, 2.0, 2.39], "O76": [4.92, 13.31, 12.87], "O79": [9.57, 1.22, 13.69], "W86": [3.02, 5.45, 4.14], "W87": [8.16, 2.96, 0.68], "W93": [3.08, 9.91, 10.55], "W94": [4.64, 12.46, 6.67], "W96": [5.79, 1.19, 1.53], "W98": [4.27, 11.62, 12.83], "W99": [12.16, 4.46, 5.9], "W101": [3.33, 2.05, 3.87], "W102": [12.0, 7.6, 4.18], "W103": [3.35, 11.94, 3.27], "W104": [0.44, 1.69, 6.25], "W106": [6.47, 5.86, 2.33], "W107": [0.45, 8.15, 7.35], "P108": [2.81, 9.49, 7.27]}}, {"charge": "−3", "unpaired_electrons": 2, "carriers": "some trapped elsewhere in the film", "lowest_of_the_charges_tried_at_fermi_levels": "above 3.59 eV", "formation_energy_in_r2scan_ev": 8.2, "correction_included_in_hse06_ev": 0.46, "bonds_of_the_added_P": "O at 1.47, O at 1.56, O at 1.56, O at 1.58 Å", "atoms_with_most_spin": [{"atom": "W85", "spin": 0.61, "from_the_added_atom_angstrom": 4.9, "bonds": "O at 1.68, O at 1.95, O at 1.99, O at 2.00, O at 2.06, O at 2.21 Å"}, {"atom": "W97", "spin": 0.6, "from_the_added_atom_angstrom": 5.8, "bonds": "O at 1.80, O at 1.90, O at 1.92, O at 1.93, O at 2.06, O at 2.09 Å"}, {"atom": "W107", "spin": 0.14, "from_the_added_atom_angstrom": 2.7, "bonds": "O at 1.68, O at 1.83, O at 1.93, O at 2.03, O at 2.06, O at 2.18 Å"}], "other_minima": [{"uncorrected_energy_over_this_in_hse06_ev": 0.39, "unpaired_electrons": 0}], "unpaired_electrons_tried_in_either_method": [0, 2], "starts": {"HSE06": 2, "r²SCAN": 34}, "largest_force_ev_per_angstrom": 0.017, "relaxed_positions_of_atoms_that_moved_over_0.15_angstrom": {"O1": [1.34, 5.28, 4.6], "O4": [11.05, 12.22, 1.52], "O5": [-0.03, 6.45, 6.67], "O7": [3.0, 12.62, 7.61], "O8": [0.62, 7.88, 2.71], "O10": [9.69, 12.13, 12.52], "O13": [5.1, 10.66, 0.29], "O14": [7.1, 4.53, 1.25], "O16": [4.65, 2.21, 4.86], "O17": [2.41, 8.03, 6.9], "O18": [1.42, 0.35, 6.93], "O19": [2.96, 3.77, 3.2], "O20": [5.11, 13.16, 2.34], "O21": [12.14, 0.74, 13.09], "O22": [3.95, 8.62, 11.18], "O23": [7.63, 6.09, 3.54], "O24": [12.69, 12.1, 3.71], "O26": [12.24, 1.09, 8.31], "O27": [2.06, 11.03, 3.85], "O28": [1.36, 10.03, 7.43], "O29": [5.82, 11.51, 7.44], "O30": [6.7, 2.11, -0.02], "O31": [-1.05, 9.22, 7.63], "O33": [1.85, 0.63, 9.6], "O35": [10.83, 7.38, 2.52], "O37": [3.69, 10.23, 6.34], "O38": [1.9, 2.08, 5.0], "O39": [4.32, 2.04, 2.01], "O42": [1.96, 11.5, 9.72], "O43": [5.85, 0.62, 7.0], "O44": [8.88, 3.77, -0.61], "O45": [3.17, 0.28, 3.44], "O50": [3.42, 9.46, 8.72], "O52": [2.97, 11.9, 1.38], "O53": [11.65, -0.75, 10.68], "O54": [12.1, 0.47, 5.62], "O56": [4.94, 5.43, 3.01], "O57": [4.31, 12.35, 4.82], "O59": [10.65, 4.31, 6.65], "O61": [3.85, 5.37, 5.59], "O63": [9.04, 14.36, 9.47], "O66": [2.53, 10.85, 12.32], "O67": [11.79, 5.79, 4.6], "O68": [-0.38, 11.99, 8.31], "O69": [11.66, 3.3, 4.34], "O71": [13.41, 6.95, 9.33], "O72": [7.09, 2.03, 2.4], "O76": [4.96, 13.3, 12.88], "O79": [9.57, 1.21, 13.72], "W82": [10.54, 0.06, 0.88], "W86": [3.03, 5.44, 4.12], "W87": [8.18, 2.96, 0.7], "W90": [1.33, 12.65, 8.51], "W93": [3.08, 9.93, 10.54], "W94": [4.62, 12.46, 6.69], "W96": [5.8, 1.19, 1.53], "W98": [4.29, 11.61, 12.84], "W99": [12.17, 4.48, 5.95], "W101": [3.32, 2.07, 3.85], "W102": [12.0, 7.58, 4.2], "W103": [3.36, 11.94, 3.29], "W104": [0.46, 1.71, 6.27], "W105": [11.56, 11.1, 2.97], "W106": [6.49, 5.89, 2.3], "W107": [0.44, 8.18, 7.39], "P108": [2.81, 9.49, 7.26]}}]}